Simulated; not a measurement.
{"formula": "Cs2RbNbTe4", "space_group": "I-42m", "property": "orbital make-up of the electronic states", "method": {"name": "r²SCAN+rVV10, with Löwdin's projections of the states", "program": "our DFT code", "known_error": "In our tests on 61 crystals, our DFT code and VASP agreed within 0.05 eV on a centre and 1 point on a share nine times in ten, but another choice of orbitals often changes a share by 10 to 60% of itself, and typically moves a centre by 0.1 eV, or by 0.3 for an early metal's d and 0.7 for a metal's p."}, "notes": ["Our DFT code projects the states on free atoms' orbitals, made orthogonal by Löwdin's method, and our own script averages over energy, so counts and shares are approximate.", "A shell's centre is the mean energy of the middle 80% of its filled states, over all its element's atoms, and its marks are the means around their 10% and 90% points. Its count includes its share of the bonds, so a formally empty shell has one too.", "Energies are from the valence-band top, and states are counted down to −17 eV. A shell may have gaps between its marks, so its centre is a mean and needn't be a level. Weight in a distant band can pull a mark far out, and the centre too.", "The shares of the highest filled and the lowest empty state are means over any states that are degenerate with them. Those within 0.3 eV can differ, since a flatter band nearby can outweigh that state.", "The rest of the states lies in shells that aren't named, such as most elements' outer s, or in no orbital, as between the atoms. Most metals' empty p shells aren't projected on, so their neighbours' counts and shares take in part of that weight.", "The empty d shell of Cs isn't projected on, so the other atoms' shares take in part of that weight.", "These states are calculated without spin–orbit coupling, which would split Cs 5p, Rb 4p and Te 5p.", "The remaining notes are on the crystal's structure and ground state.", "The gap in r²SCAN+rVV10 is typically 20 to 30% too narrow, by our tests.", "With spin–orbit coupling a gap in r²SCAN+rVV10 is usually too narrow, so it needn't be nearer the real one than the gap without."], "values": {"filled_shells": {"Cs 5p": {"electrons_per_atom": 6.0, "centre_eV": -8.23, "lower_mark_eV": -8.6, "upper_mark_eV": -8.0}, "Rb 4p": {"electrons_per_atom": 6.0, "centre_eV": -10.98, "lower_mark_eV": -11.0, "upper_mark_eV": -10.6}, "Nb 4d": {"electrons_per_atom": 4.0, "centre_eV": -1.7, "lower_mark_eV": null, "upper_mark_eV": -1.2}, "Te 5s": {"electrons_per_atom": 1.8, "centre_eV": -9.8, "lower_mark_eV": -10.3, "upper_mark_eV": -8.7}, "Te 5p": {"electrons_per_atom": 4.7, "centre_eV": -1.18, "lower_mark_eV": -2.1, "upper_mark_eV": -0.3}}, "shares_within_0.3_eV_of_the_valence_band_top_percent": {"Te 5p": 95, "Nb 4d": 1, "the rest": 4}, "shares_within_0.3_eV_of_the_conduction_band_bottom_percent": {"Nb 4d": 63, "Te 5p": 19, "Te 5s": 1, "the rest": 18}, "shares_of_the_highest_filled_state_percent": {"Te 5p": 98, "the rest": 2}, "shares_of_the_lowest_empty_state_percent": {"Nb 4d": 66, "Te 5p": 10, "the rest": 23}}, "structure": {"cell": {"a": 9.099, "c": 8.702}, "sites": [["Cs", "4c", 0, 0.5, 0], ["Rb", "2a", 0, 0, 0], ["Nb", "2b", 0, 0, 0.5], ["Te", "8i", 0.1669, 0.1669, 0.3256]], "relaxed_in": "r²SCAN+rVV10", "starting_structure": "a calculated one from the Open Quantum Materials Database"}, "ground_state": {"method": "r²SCAN+rVV10", "program": "our DFT code", "energy_above_hull_meV_per_atom": 55, "magnetic_order": "none"}, "notes_on_the_results": {"notes": ["Part of Nb 4d lies far down, among the s bands, which pull its lower mark down to −4.8 eV, so that isn't given as a value.", "The highest energy at which Cs 5p holds most of the states is −7.91 eV, and the next band begins 5.45 eV above that. The highest energy at which Rb 4p holds most of the states is −10.91 eV, and the next band begins 0.65 eV above that."]}, "run_times": {"this_property": ["Our DFT code, r²SCAN+rVV10 single point with density of states (8 atoms, 4×4×4 k-mesh, 9×9×9 k-mesh for the density of states): 19 s on 16 vCPUs (AMD EPYC)."]}}